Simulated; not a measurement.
{"reaction": "NbEtF4 → NbF4 + Et", "what": "Loss of Et from ethyltetrafluoroniobium as a radical, in the gas", "ligands": {"Et": "ethyl"}, "about": "Each species is calculated as one uncharged molecule in vacuum, in its lowest form found, whatever its form in a real solid, liquid or vapour. Molecules are chosen to fill series, and some have never been made.", "series": ["Loss of X from NbF4X as a radical, in the gas", "Loss of Et from NbEtZ4 as a radical, in the gas"], "method": {"program": "The DFT code, in Gaussian basis sets, with all electrons and scalar relativity (X2C).", "structures": "Shapes, conformers and spins were searched with the learned potential OrbMol-v2. The lowest few of each spin were then relaxed in PBE0-D3(BJ), which also gave the harmonic vibrations. That used x2c-TZVPPall on C and H, and the energies' basis on other atoms.", "energies": "Single points on those structures, each with a search for lower electronic states, in x2c-TZVPPall (quadruple zeta from K on) with added diffuse functions, and with no counterpoise correction. Open shells are unrestricted, and so is a singlet where that lowers it. Each species has the spin that is lowest in ωB97M-V, which is the main method. ωB97M(2) is a double hybrid. Its second-order term can fail badly for a partly filled d shell, above all in the first row.", "CCSD(T)": "On restricted Hartree–Fock orbitals, in x2c-TZVPPall, plus MP2's change on going to x2c-QZVPPall with added diffuse functions. Hf to Hg instead have cc-pwCVTZ-PP and cc-pwCVQZ-PP, with core potentials. The valence is correlated, with any shells just under it, and the rest is frozen. It isn't extrapolated to a complete basis.", "thermal_terms": "An ideal gas at 1 bar, of rigid rotors with PBE0-D3(BJ)'s unscaled harmonic vibrations. The entropy of modes under about 100 cm⁻¹ is damped by Grimme's formula. Only one conformer counts, so entropies and free energies of floppy molecules are rough. All the methods share these terms, and the spin–orbit shift.", "charges_and_bond_orders": "Intrinsic charges and spin populations come from the DFT code's own form of intrinsic atomic orbitals, and bond orders are Wiberg–Mayer indices in similar orbitals.", "spin_orbit_coupling": "Its shift is that of self-consistent two-component PBE0, in a triple-zeta basis with spin–orbit core potentials on heavy atoms. A light degenerate radical has its first-order lowering instead, and a free F, Cl or Br atom has its hydride's shift plus that lowering (an atom's from the DFT code's built-in PBE atom)."}, "check_against_measurements": "This reaction counts as unchecked, as the check had too few cases like it. On 30 measured transition metals' bond enthalpies (nearly all to F, Cl or methyl, and none of them to Zr or Hf), ωB97M-V is off by a mean of 18 kJ/mol (4.8%), and passes the marks that were set beforehand.", "check_of_the_search": "Of 139 random reactions that were searched again, with 2.5 times the effort and other random starts, 0 of 263 species and 2 of 32 saddles came out over 4 kJ/mol lower. The largest fall in a barrier was 41 kJ/mol (13%). The reaction enthalpies moved by a mean of 0.1 kJ/mol (0.04%). That leaves out 1 whose repeat hadn't ended.", "products_less_reactants": {"enthalpy_at_298_K_kJ_per_mol": {"ωB97M-V": 212.9, "PBE0-D3(BJ)": 210.5, "r²SCAN-D4": 215.0, "ωB97M(2)": 221.9, "CCSD(T)": 223.5}, "agreement": "The 5 values agree on its sign. They span 13 kJ/mol, or 6% of ωB97M-V's.", "its_parts_kJ_per_mol": {"ωB97M-V electronic energy": 225.3, "spin–orbit shift": -0.2, "PBE0-D3(BJ) zero-point energy": -15.9, "heating to 298 K": 3.6}, "PBE0-D3(BJ)_entropy_at_298_K_J_per_mol_K": 185, "ωB97M-V_Gibbs_energy_at_1_bar_kJ_per_mol": {"298 K": 158, "500 K": 119, "700 K": 81}, "D3(BJ)_dispersion's_part_of_PBE0's_value_kJ_per_mol": 10.9}, "the_broken_bond_in_PBE0-D3(BJ)": {"ligand": "Et", "distances_Å": {"Nb–C": 2.13}, "bond_order": 0.91, "relaxed_force_constant_N_per_m": 211, "ligand's_intrinsic_charge_e": -0.17, "ligand's_Bader_charge_e": -0.26, "electronic_energy_to_part_the_unrelaxed_fragments_kJ_per_mol": 295, "their_relaxation_afterwards_kJ_per_mol": {"the rest": -47, "the ligand": -24}}, "ceilings_on_the_rate": {"method": "A rough ceiling, as no path was searched: the equilibrium constant, times the rate at which the two products would rejoin if every collision of hard spheres 5 Å across did so, and at most kT/h. A barrier to rejoining, a change of spin or the need to line up makes the real rate lower, perhaps by powers of ten. It's the forward rate alone, in the high-pressure limit, so a small molecule at a reactor's pressure can be far slower, and a surface far faster. The rates aren't checked against measurements, and an error of 10 kJ/mol changes one 8-fold at 300 °C. The methods share their entropies, whose error can be tenfold too, and isn't in the spread.", "200 °C": {"log10_of_the_rate_per_s": {"ωB97M-V": -3.8, "PBE0-D3(BJ)": -3.6, "r²SCAN-D4": -4.1, "ωB97M(2)": -4.8, "CCSD(T)": -5.0}, "spread_across_methods_in_powers_of_ten": 1.4, "in_ωB97M-V": {"set_by": "the products' parting", "ΔH_kJ_per_mol": 212, "log10_of_the_prefactor_of_exp(−ΔH/RT)_per_s": 19.6}}, "300 °C": {"log10_of_the_rate_per_s": {"ωB97M-V": 0.3, "PBE0-D3(BJ)": 0.5, "r²SCAN-D4": 0.1, "ωB97M(2)": -0.6, "CCSD(T)": -0.7}, "spread_across_methods_in_powers_of_ten": 1.2, "in_ωB97M-V": {"set_by": "the products' parting", "ΔH_kJ_per_mol": 211, "log10_of_the_prefactor_of_exp(−ΔH/RT)_per_s": 19.5}}, "400 °C": {"log10_of_the_rate_per_s": {"ωB97M-V": 3.1, "PBE0-D3(BJ)": 3.3, "r²SCAN-D4": 3.0, "ωB97M(2)": 2.4, "CCSD(T)": 2.3}, "spread_across_methods_in_powers_of_ten": 1.0, "in_ωB97M-V": {"set_by": "the products' parting", "ΔH_kJ_per_mol": 210, "log10_of_the_prefactor_of_exp(−ΔH/RT)_per_s": 19.4}}}, "species": [{"species": "NbEtF4", "name": "ethyltetrafluoroniobium", "formula": "C2H5F4Nb", "spin": "singlet", "starts_relaxed": {"by the learned potential": 24, "by DFT, until clearly higher": 3}, "in_PBE0-D3(BJ)": {"bonds_to_the_centre": [{"ligand": "Et", "count": 1, "distances_Å": {"Nb–C": 2.13}, "bond_order": 0.91, "relaxed_force_constant_N_per_m": 211, "ligand's_intrinsic_charge_e": -0.17}, {"ligand": "F", "count": 2, "distances_Å": {"Nb–F": 1.841}, "bond_order": 0.86, "relaxed_force_constant_N_per_m": 460, "ligand's_intrinsic_charge_e": -0.44}, {"ligand": "F", "count": 2, "distances_Å": {"Nb–F": 1.871}, "bond_order": 0.8, "relaxed_force_constant_N_per_m": 408, "ligand's_intrinsic_charge_e": -0.48}], "angles_degrees": {"C–Nb–F": [85, 117], "F–Nb–F": [91, 94, 126, 169]}, "centre's_charge_e": {"intrinsic": 2.02, "Bader": 2.85}, "dipole_moment_D": 2.06, "highest_filled_level_eV": -8.52, "orbital_gap_eV": 5.75, "zero_point_energy_kJ_per_mol": 193.3, "entropy_at_298_K_J_per_mol_K": 407, "strongest_harmonic_infrared_bands_[cm⁻¹,km/mol]": [[642, 39], [665, 160], [702, 96], [712, 157], [725, 212]], "atoms_Å": "Nb 0.000 0.000 0.000; C -1.274 -0.019 -2.659; C 0.124 -0.273 -2.108; H -2.007 -0.717 -2.248; H -1.288 -0.144 -3.745; H -1.615 0.998 -2.450; H 0.853 0.437 -2.503; H 0.458 -1.295 -2.300; F 1.553 -0.253 0.957; F 0.380 1.794 -0.375; F -1.643 0.466 0.704; F -0.464 -1.813 0.042"}}, {"species": "NbF4", "name": "niobium tetrafluoride", "formula": "F4Nb", "spin": "doublet", "⟨S²⟩_in_ωB97M-V": 0.751, "starts_relaxed": {"by the learned potential": 16, "by DFT, until clearly higher": 6}, "in_PBE0-D3(BJ)": {"bonds_to_the_centre": [{"ligand": "F", "count": 4, "distances_Å": {"Nb–F": 1.856}, "bond_order": 0.85, "relaxed_force_constant_N_per_m": 442, "ligand's_intrinsic_charge_e": -0.47}], "angles_degrees": {"F–Nb–F": [100, 130]}, "centre's_charge_e": {"intrinsic": 1.89, "Bader": 2.62}, "centre's_intrinsic_spin_population": 0.93, "dipole_moment_D": 0.0, "highest_filled_level_eV": -6.53, "orbital_gap_eV": 3.97, "zero_point_energy_kJ_per_mol": 21.6, "entropy_at_298_K_J_per_mol_K": 336, "strongest_harmonic_infrared_bands_[cm⁻¹,km/mol]": [[164, 59], [657, 118], [711, 485]], "atoms_Å": "Nb 0.000 0.000 0.000; F 0.040 1.350 -1.274; F -0.853 -0.076 1.647; F 1.773 0.017 0.551; F -0.960 -1.292 -0.924"}}, {"species": "Et", "name": "ethyl radical", "formula": "C2H5", "smiles": "[CH2]C", "spin": "doublet", "⟨S²⟩_in_ωB97M-V": 0.753}], "run_times": ["search over shapes, conformers and spins, with the learned potential OrbMol-v2, 3 runs (5 to 12 atoms): 14 to 79 s each on 4 vCPUs (AMD EPYC, Intel Xeon).", "PBE0-D3(BJ) relaxations and vibrations, in the DFT code (12 atoms): 360 s on 8 vCPUs (AMD EPYC).", "single points in four functionals, with PBE0's charges and bond orders, in the DFT code (12 atoms): 81 s on 8 vCPUs (AMD EPYC).", "PBE0-D3(BJ) relaxations and vibrations, in the DFT code, 2 runs (5 to 7 atoms): 20 to 573 s each on 4 vCPUs (AMD EPYC).", "single points in four functionals, with PBE0's charges and bond orders, in the DFT code, 2 runs (5 to 7 atoms): 19 to 49 s each on 4 vCPUs (AMD EPYC).", "PBE0 single points without and with spin–orbit coupling, in the DFT code, 3 runs (5 to 12 atoms): 6 to 21 s each on 4 vCPUs (AMD EPYC).", "CCSD(T) in a triple-zeta basis, and MP2 in a quadruple-zeta one, in the DFT code (12 atoms): 185 s on 16 vCPUs (AMD EPYC).", "CCSD(T) in a triple-zeta basis, and MP2 in a quadruple-zeta one, in the DFT code (5 atoms): 115 s on 8 vCPUs (AMD EPYC).", "CCSD(T) in a triple-zeta basis, and MP2 in a quadruple-zeta one, in the DFT code (7 atoms): 9 s on 4 vCPUs (AMD EPYC).", "PBE0-D3(BJ) single points of the two unrelaxed fragments, in the DFT code (5 atoms): 15 s on 4 vCPUs (AMD EPYC)."]}